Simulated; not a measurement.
{"formula": "MgCO3", "space_group": "R-3c", "property": "the elastic constants, and the bulk, shear and Young's moduli, in a hybrid", "method": {"name": "small strains in a hybrid, starting from the crystal as relaxed in r²SCAN0", "program": "dft", "run_in": "r²SCAN0", "as_run": ["The DFT code strained the relaxed crystal in r²SCAN0. Its stresses are corrected for a coarse k-mesh by runs of r²SCAN."], "by_quantity": ["bulk modulus: r²SCAN0, Hill's mean"], "in_general": "The crystal is strained slightly along each independent direction, in the hybrid that relaxed it and its own magnetic order. Each cell's atoms are relaxed on a coarse k-mesh, and r²SCAN's change of stress on a fine one corrects for that, except in a magnetic or correlated insulator, or where a strain nearly closes r²SCAN's gap. The moduli are Hill's means at 0 K. The DFT code relaxes the crystal and each strained cell's atoms, and gives the stresses. Our own scripts combine them and fit the constants."}, "notes": ["The DFT code strained the relaxed crystal in r²SCAN0. Its stresses are corrected for a coarse k-mesh by runs of r²SCAN."], "values": {"bulk_modulus_in_GPa": 123, "shear_modulus_in_GPa": 76, "Young's_modulus_in_GPa": 188}, "structure": {"cell": {"a": 4.604, "c": 14.885}, "sites": [["Mg", "6b", 0, 0, 0], ["C", "6a", 0, 0, 0.25], ["O", "18e", 0.2766, 0, 0.25]], "relaxed_in": "r²SCAN0", "starting_structure": "a measured one from the Crystallography Open Database"}, "notes_on_the_results": {"notes": ["Elastic constants in GPa (atoms relaxed under strains of about 1%, x along a and y in the plane of a and b): C₁₁ = 282, C₁₂ = 80.4, C₁₃ = 63.3, C₃₃ = 168, C₄₄ = 62.6, C₁₄ = 22.1.", "A polycrystal, by Hill's mean: bulk modulus 123 GPa, shear modulus 75.6 GPa, Young's modulus 188 GPa, Poisson's ratio 0.25.", "Held at the hybrid's lattice and not its own, and with its atoms relaxed, r²SCAN gives a bulk modulus of 128 GPa and a shear modulus of 75.2 GPa."]}, "run_times": {"this_calculation": ["r²SCAN relaxation in a fixed cell for the elastic constants (10 atoms, 200 k-points, 4 steps): 9 s on 4 vCPUs (AMD EPYC).", "r²SCAN relaxation in a fixed cell for the elastic constants, 4 runs (10 atoms, 200 k-points): from 5 s (4 steps) to 17 s (6 steps) on 16 vCPUs (AMD EPYC), summing to 37 s.", "r²SCAN0 relaxation in a fixed cell for the elastic constants, 4 runs (10 atoms, 50 k-points, 3 steps): 24 to 53 s each on 16 vCPUs (AMD EPYC), summing to 2.7 min.", "r²SCAN single point for the elastic constants, 8 runs (10 atoms): from 2 s (50 k-points) to 4 s (200 k-points) on 4 vCPUs (AMD EPYC), summing to 26 s.", "Together these used 55 vCPU-minutes."]}}